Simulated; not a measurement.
{"material": "amorphous In₅₈Sn₂₇Ga₁₅ oxide", "family": "amorphous oxide semiconductors", "design": {"base": "In", "second": "Sn", "second_percent": 27, "third": "Ga", "third_percent": 15, "fourth": null, "fourth_percent": 0}, "nominal_atomic_percent": {"Ga": 5.69, "In": 22.01, "O": 62.05, "Sn": 10.25}, "method": "One cell of this glass, which learned potentials quenched from the melt and DFT then relaxed. One cell's values scatter about the glass's. Springs kept the hot anions from pairing. So fast a quench leaves more disorder than a real glass has, and the composition may really crystallise or unmix. VASP then calculated the cells in r²SCAN+rVV10 at one k-point, without spin. A cell counts as relaxed if no force is over 0.15 eV/Å. A learned potential proposes how the ions follow a strain or a field, and directions in which it slides are pinned. That can leave one cell's modulus a fifth too high. The moduli are Voigt's averages, an upper bound. Neighbours are counted within 1.32 times the cation's usual distance to its three nearest anions, and their means are over the cations. The mean bond length averages each kind of bond's median. The formation energy is from the elements' crystals and molecules, whose runs had their own cutoff and k-meshes, with no correction. The electrons' responses are plain r²SCAN's. The spectrum is of independent electrons on a finer mesh, with the empty bands raised by HSE06's shift. Tauc's line is fitted where α is 30,000 to 200,000 per cm, and no gap is given where it ends well below the cells' lowest transitions. The index is at 633 nm, from ε∞ in a finite field, with that spectrum's dispersion.", "check_against_measurements": {"summary": "Against measurements on dense films and bulk glasses of oxides and oxynitrides, this method's mean error, and its root-mean-square error in a change, were: density 1% low and 5% (45 cases); Young's modulus 18% low and 21% (29 cases); index 1% high and 3% (34 cases); dielectric constant κ 3% low and 37% (76 cases); Tauc gap 13% low and 23% (31 cases, and 1 with no value). Over amorphous materials of all sorts, they were 1% high and 2% for 50 bond lengths, and 1% high and 13% for 53 coordination numbers. No formation energy or thermal conductivity was compared.", "properties": {"density": {"bar": "met", "least_change_taken_as_resolved": "12%"}, "Young's modulus": {"bar": "missed, with an error in a change of 21% (23% among films), against a bar of 11% and 64% for predicting no change", "least_change_taken_as_resolved": "26%"}, "refractive index": {"bar": "missed, with an error in a change of 4.1% among films, against a bar of 3.5% and 19% for predicting no change", "least_change_taken_as_resolved": "7%"}, "dielectric constant κ": {"bar": "missed, with an error in a change of 37% (45% among films), against a bar of 15% and 90% for predicting no change", "least_change_taken_as_resolved": "57%"}, "mean bond length": {"bar": "missed, with an error in a change of 2.7% among films, against a bar of 2% and 22% for predicting no change", "least_change_taken_as_resolved": "4%"}, "mean coordination number": {"bar": "missed, with an error in a change of 13% (15% among films), against a bar of 10% and 69% for predicting no change", "least_change_taken_as_resolved": "17%"}}}, "atoms_in_the_cell": {"Ga": 6, "In": 22, "O": 64, "Sn": 11}, "density_g_per_cm3": 6.666, "youngs_modulus_gpa": 127.199, "mean_coordination": 5.769, "mean_bond_length_angstrom": 2.114, "formation_energy_ev_per_atom": -1.824, "bulk_modulus_gpa": 123.395, "shear_modulus_gpa": 47.884, "failures": [], "structure_from_the_learned_potential": {"cubic_cell_side_angstrom": 10.983, "positions_angstrom": {"Ga": [[3.618, 0.623, 8.238], [4.38, 3.389, 8.973], [8.779, 0.013, 5.392], [5.541, 5.221, 7.266], [3.437, 6.28, 9.932], [3.143, 9.633, 2.163]], "In": [[0.757, 0.166, 4.162], [0.632, 1.051, 7.422], [6.955, 7.927, 6.188], [0.166, 10.243, 0.693], [6.96, 5.086, 4.35], [9.353, 2.989, 3.85], [4.133, 4.27, 1.324], [9.567, 5.814, 6.676], [3.533, 9.881, 5.817], [2.388, 9.142, 9.302], [3.905, 1.428, 2.91], [5.793, 6.939, 1.406], [7.223, 3.342, 1.601], [8.071, 10.956, 8.391], [1.114, 3.767, 9.325], [9.283, 2.213, 10.376], [5.786, 8.585, 9.048], [9.161, 8.057, 3.414], [5.938, 2.039, 5.327], [1.643, 6.772, 1.337], [9.719, 5.244, 1.21], [5.458, 0.797, 0.203]], "O": [[4.024, 8.145, 10.09], [9.491, 3.913, 5.759], [7.856, 9.567, 4.695], [9.696, 7.746, 7.651], [6.788, 3.911, 6.295], [3.707, 6.172, 8.076], [0.339, 3.753, 3.497], [2.89, 7.676, 5.594], [0.775, 0.737, 2.066], [1.249, 1.813, 5.46], [6.329, 10.188, 1.606], [3.729, 0.087, 1.208], [2.461, 6.252, 3.227], [1.647, 6.841, 10.213], [6.752, 7.372, 10.581], [1.946, 0.159, 8.903], [0.341, 9.096, 9.961], [6.141, 4.958, 0.668], [6.55, 6.764, 7.959], [9.779, 0.983, 4.254], [3.985, 1.018, 6.454], [9.695, 2.805, 1.708], [4.168, 2.85, 4.459], [5.21, 5.614, 3.082], [1.403, 10.264, 6.196], [10.699, 6.636, 2.709], [9.806, 10.586, 6.991], [7.702, 1.256, 6.294], [4.064, 9.758, 7.94], [7.562, 1.428, 0.661], [4.445, 8.374, 2.659], [7.733, 1.969, 8.868], [3.173, 4.267, 10.083], [3.721, 6.239, 0.819], [0.54, 5.478, 8.179], [2.67, 2.958, 2.048], [9.417, 6.561, 10.51], [1.641, 8.876, 1.504], [4.606, 1.615, 9.43], [5.234, 2.48, 1.51], [8.602, 4.881, 8.257], [7.119, 7.838, 2.838], [9.418, 9.454, 1.701], [6.706, 10.339, 10.033], [4.333, 3.713, 7.144], [6.989, 9.463, 7.535], [7.183, 2.945, 3.765], [2.128, 4.788, 5.627], [8.327, 6.702, 5.157], [9.466, 0.03, 10.307], [5.239, 8.712, 5.093], [0.439, 2.339, 10.641], [8.434, 4.115, 10.857], [0.291, 6.679, 5.676], [10.249, 2.458, 8.212], [1.323, 8.025, 7.795], [2.813, 10.551, 3.804], [5.501, 6.148, 5.602], [2.147, 2.589, 7.92], [0.748, 4.799, 0.822], [5.874, 4.494, 9.012], [8.337, 4.955, 2.73], [5.479, 0.388, 4.026], [10.544, 9.243, 4.53]], "Sn": [[0.751, 2.798, 1.615], [2.875, 2.862, 6.002], [7.405, 5.583, 9.812], [0.859, 5.522, 4.113], [10.845, 7.235, 9.315], [10.961, 8.851, 6.443], [6.17, 9.57, 3.483], [8.034, 10.407, 0.643], [4.168, 6.933, 4.235], [8.424, 3.052, 7.307], [2.085, 6.333, 6.941]]}}, "structure_relaxed_by_dft": {"cubic_cell_side_angstrom": 10.953, "positions_angstrom": {"Ga": [[3.603, 0.618, 8.224], [4.368, 3.374, 8.954], [8.751, 0.018, 5.378], [5.52, 5.217, 7.246], [3.442, 6.259, 9.909], [3.127, 9.609, 2.148]], "In": [[0.759, 0.164, 4.15], [0.625, 1.049, 7.426], [6.945, 7.909, 6.166], [0.16, 10.225, 0.676], [6.937, 5.084, 4.327], [9.326, 2.984, 3.847], [4.131, 4.274, 1.355], [9.544, 5.798, 6.66], [3.522, 9.849, 5.808], [2.378, 9.11, 9.297], [3.891, 1.427, 2.902], [5.77, 6.953, 1.391], [7.207, 3.326, 1.599], [8.036, 10.94, 8.36], [1.117, 3.775, 9.346], [9.255, 2.193, 10.351], [5.763, 8.567, 9.008], [9.139, 8.021, 3.398], [5.914, 2.048, 5.319], [1.63, 6.748, 1.329], [9.698, 5.226, 1.201], [5.45, 0.796, 0.206]], "O": [[4.024, 8.124, 10.08], [9.485, 3.892, 5.758], [7.84, 9.535, 4.678], [9.658, 7.737, 7.624], [6.774, 3.917, 6.281], [3.712, 6.162, 8.044], [0.336, 3.748, 3.471], [2.871, 7.653, 5.571], [0.782, 0.724, 2.064], [1.229, 1.815, 5.451], [6.301, 10.115, 1.591], [3.715, 0.094, 1.187], [2.457, 6.22, 3.213], [1.644, 6.818, 10.177], [6.755, 7.383, 10.548], [1.932, 0.157, 8.908], [0.32, 9.069, 9.926], [6.146, 4.971, 0.665], [6.531, 6.757, 7.937], [9.749, 0.978, 4.226], [3.97, 1.014, 6.432], [9.666, 2.784, 1.699], [4.149, 2.854, 4.443], [5.188, 5.583, 3.064], [1.404, 10.24, 6.191], [10.686, 6.612, 2.686], [9.782, 10.559, 6.974], [7.677, 1.263, 6.284], [4.054, 9.721, 7.922], [7.548, 1.394, 0.684], [4.427, 8.348, 2.653], [7.681, 1.974, 8.858], [3.168, 4.261, 10.068], [3.712, 6.231, 0.831], [0.534, 5.456, 8.153], [2.663, 2.956, 2.047], [9.392, 6.545, 10.48], [1.624, 8.851, 1.483], [4.609, 1.603, 9.406], [5.221, 2.483, 1.499], [8.575, 4.878, 8.242], [7.094, 7.795, 2.849], [9.39, 9.416, 1.695], [6.673, 10.309, 9.992], [4.326, 3.696, 7.117], [6.962, 9.453, 7.495], [7.159, 2.939, 3.76], [2.132, 4.775, 5.609], [8.317, 6.683, 5.136], [9.43, 0.013, 10.263], [5.22, 8.696, 5.082], [0.449, 2.286, 10.609], [8.419, 4.096, 10.825], [0.289, 6.668, 5.656], [10.2, 2.439, 8.203], [1.325, 8.005, 7.774], [2.816, 10.522, 3.796], [5.481, 6.139, 5.576], [2.136, 2.592, 7.917], [0.748, 4.758, 0.765], [5.856, 4.489, 8.999], [8.336, 4.942, 2.736], [5.485, 0.407, 3.999], [10.53, 9.205, 4.504]], "Sn": [[0.751, 2.77, 1.604], [2.855, 2.853, 5.987], [7.384, 5.575, 9.799], [0.856, 5.506, 4.105], [10.812, 7.215, 9.281], [10.933, 8.83, 6.42], [6.157, 9.549, 3.481], [8.001, 10.344, 0.624], [4.152, 6.914, 4.214], [8.393, 3.052, 7.302], [2.08, 6.313, 6.924]]}}, "run_times": ["melt and quench on the learned potential PET-MAD-S 1.6 (with VASP's single points, to correct its pressure), 6 runs (100 to 103 atoms): 3,362 to 5,047 s each on 16 vCPUs (AMD EPYC, Intel Xeon).", "r²SCAN+rVV10 relaxation in VASP, 6 runs (100 to 103 atoms): 772 to 3,905 s each on 16 vCPUs (AMD EPYC, Intel Xeon).", "r²SCAN response to a field in VASP, 4 runs (100 to 103 atoms): 2,013 to 4,693 s each on 16 vCPUs (AMD EPYC, Intel Xeon).", "r²SCAN+rVV10 force constants in VASP, 4 runs (100 to 103 atoms): 1,972 to 2,566 s each on 16 vCPUs (AMD EPYC).", "r²SCAN+rVV10 elastic constants in VASP, 6 runs (100 to 103 atoms): 3,132 to 4,481 s each on 16 vCPUs (AMD EPYC).", "HSE06 levels in VASP, 4 runs (100 to 103 atoms): 318 to 586 s each on 16 vCPUs (AMD EPYC, Intel Xeon).", "r²SCAN optical spectrum in VASP, 4 runs (100 to 103 atoms): 1,528 to 10,417 s each on 16 vCPUs (AMD EPYC)."]}